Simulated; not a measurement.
{"material": "amorphous Si₇₅Al₂₅ oxynitride with 47% N", "nominal_atomic_percent": {"Al": 9.93, "N": 28.34, "O": 31.95, "Si": 29.78}, "how_its_cells_were_made": "The learned potential PET-MAD-S 1.6 cooled 6 melts of about 98 atoms (starting temperature 3800 to 4300 K) at 84 to 95 K/ps, with its pressure corrected to DFT's, to 45% of their starting temperature, and then to 300 K in a few ps. VASP, in r²SCAN+rVV10 without spin, then relaxed each glass's atoms and volume at 0 K. Springs kept the hot anions from pairing. So fast a quench leaves more disorder than a real glass has, and the composition may really crystallise or unmix.", "cell": "Number 6 of 6. One cell's values scatter about the glass's.", "atoms_in_the_cell": {"Al": 10, "N": 28, "O": 31, "Si": 29}, "structure": {"method": "A learned potential's quench, last relaxed in r²SCAN+rVV10 by our DFT code.", "cubic_cell_side_angstrom": 10.433, "positions_angstrom": {"Al": [[5.46, 8.75, 2.82], [2.95, 9.97, 6.67], [3.4, 2.43, 3.04], [6.19, 7.65, 0.6], [7.97, 1.77, 4.36], [4.42, 2.28, 8.96], [2.04, 2.81, 6.43], [8.07, 6.11, 8.93], [2.95, 8.2, 1.61], [9.57, 7.84, 5.61]], "N": [[5.11, 1.45, 3.16], [6.42, 3.39, 1.5], [6.23, 8.18, 7.04], [1.96, 8.81, 3.16], [4.75, 3.95, 9.65], [6.11, 1.99, 8.25], [2.87, 8.25, 5.9], [8.52, 1.96, 10.07], [5.88, 9.42, 4.41], [8.9, 4.27, 1.75], [7.48, 7.86, 9.6], [4.11, 6.16, 7.79], [0.5, 3.92, 6.31], [0.6, 4.66, 3.64], [1.98, 9.55, 0.72], [0.29, 9.31, 5.39], [9.59, 1.63, 5.19], [9.9, 6.12, 9.31], [10.26, 3.57, 9.86], [3.62, 0.95, 9.97], [6.17, 0.85, 0.39], [2.7, 5.36, 5.74], [7.78, 10.19, 8.65], [4.74, 8.93, 1.14], [5.64, 6.55, 5.37], [8.02, 7.67, 4.74], [6.63, 1.41, 5.52], [2.28, 4.98, 9.75]], "O": [[3.08, 2.94, 4.9], [2.36, 9.81, 8.28], [9.44, 6.74, 2.51], [3.01, 6.5, 1.39], [3.14, 3.22, 7.84], [0.09, 0.63, 2.19], [3.03, 3.73, 1.85], [8.78, 9.81, 0.66], [7.69, 3.42, 3.99], [0.64, 6.87, 5.1], [5.21, 9.4, 9.11], [7.83, 1.1, 2.59], [7.06, 8.09, 2.11], [4.72, 7.2, 3.07], [0.8, 5.29, 1.13], [6.83, 5.68, 7.81], [4.14, 0.5, 5.85], [6.85, 5.65, 3.05], [9.98, 1.88, 7.7], [7.59, 4.56, 9.9], [1.51, 6.98, 7.8], [5.27, 3.75, 6.27], [2.4, 1.06, 2.87], [4.62, 4.6, 3.85], [9.29, 7.38, 7.24], [9.07, 9.27, 3.11], [10.21, 8.78, 9.14], [5.78, 6.0, 0.53], [0.84, 1.03, 9.73], [8.03, 3.34, 6.72], [1.65, 1.03, 6.23]], "Si": [[8.37, 7.8, 3.09], [1.57, 10.28, 2.23], [5.44, 5.99, 3.81], [6.61, 8.96, 8.44], [6.48, 8.12, 5.35], [1.61, 8.34, 4.73], [9.06, 0.03, 2.07], [6.0, 4.47, 0.17], [9.57, 2.88, 6.44], [10.09, 2.0, 9.3], [7.14, 1.21, 9.37], [1.04, 5.12, 5.12], [5.69, 6.49, 7.07], [8.72, 9.15, 9.65], [6.49, 2.63, 6.69], [8.73, 3.57, 0.21], [2.81, 6.79, 6.79], [10.15, 5.24, 2.42], [0.59, 5.03, 9.87], [4.01, 4.25, 5.31], [3.6, 4.74, 8.71], [0.25, 0.49, 5.59], [6.23, 1.7, 1.89], [4.81, 10.27, 0.04], [5.36, 0.58, 4.77], [2.53, 5.03, 1.07], [7.45, 4.2, 2.66], [0.05, 7.36, 8.34], [2.15, 0.06, 9.74]]}}, "density": {"method": "The volume that VASP's r²SCAN+rVV10 gave after the learned potential's quench.", "known_error": "It was 4% from the measured density (root mean square) in 45 oxide glasses and dense films.", "g_per_cm3": 2.88}, "thermal_conductivity": {"method": "Calculated by the harmonic theory of Allen and Feldman, in r²SCAN+rVV10 without spin, by our plane-wave PAW DFT code. That relaxed the cell's atoms again at its volume, to 0.003 eV/Å, and found its force constants by perturbation theory, at 500 eV and Γ. They were interpolated to 4×4×4 wavevectors, with the long-ranged forces of the Born charges. A mode's diffusivity sums its couplings to the others by the heat flux, and we gave that sum's delta function a Gaussian's standard deviation of 1.7 meV, which is four spacings of the lower half of the modes. The modes have Bose–Einstein statistics, and the structure is frozen at every temperature. Anharmonicity, the long free paths of sound waves, any electrons' heat and a film's interfaces are left out.", "known_error": "It usually reads low, and it failed its check on films. For about 55 bulk oxide glasses at room temperature, it gave a median 0.8 of the measured value, and 0.65 to 1.1 for eight in ten. About a quarter of those were measured as diffusivities, which we multiplied by our own heat capacities. For 19 oxide and nitride films the median was 0.8 too, but that range was 0.5 to 1.6, and it predicted the changes between one laboratory's films no better than assuming none. In–Zn and In–Ga–Zn oxides read 0.45 to 0.75, and no oxide of Hf or Zr could be checked. Other temperatures are nearly unchecked, and the cold values can be much lower still, as Si₃N₄'s was at 100 K.", "cautions": ["Some of these results are doubtful; see the notes after them."], "at_300_k_w_per_m_k": 1.28, "along_x_y_and_z_at_300_k_w_per_m_k": [1.28, 1.3, 1.27], "by_temperature_w_per_m_k": {"100 K": 0.51, "150 K": 0.796, "200 K": 1.01, "250 K": 1.17, "300 K": 1.28, "400 K": 1.44, "500 K": 1.54, "600 K": 1.6}, "notes_on_the_results": {"cautions": ["In this cell, halving or doubling the Gaussian changes the value at 100 K by 10%."]}}, "dielectric_response": {"method": "Perturbation theory in r²SCAN+rVV10 by our DFT code, on a shifted 2×2×2 mesh, with the ions' part from the harmonic modes at Γ. One soft mode can dominate that part in a cell.", "known_error": "These weren't themselves checked against measurements. In 356 oxide cells both constants were a median 2% above those of a method in VASP, whose static constant erred by about 25% against measured oxides. That one was 1.6 to 1.8 times too high for five of nine films with much La or Zr, and only 0.4 to 0.6 of the four highest measured constants, those of Nb₂O₅, SrTa₂O₆, LaLuO₃ and a bismuth borate.", "electronic_dielectric_constant": 3.24, "static_dielectric_constant": 7.09, "mean_born_charges_e": {"Al": 2.83, "N": -2.25, "O": -1.93, "Si": 3.26}}, "run_times": ["r²SCAN+rVV10 relaxation, perturbation theory with a field and Allen–Feldman sums in our DFT code (98 atoms): 451 s on 16 vCPUs (AMD EPYC)."]}